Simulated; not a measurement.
{"formula": "Rb2WI2Br4", "space_group": "I4/mmm", "property": "effective masses", "method": {"name": "r²SCAN+U+rVV10 without spin–orbit coupling or phonons, as the bare bands' conductivity masses, averaged over each edge's carriers at 300 K", "program": "The DFT code and BoltzTraP2 26.3.1", "known_error": "We have no test on magnets, whose masses depend strongly on the functional and the U."}, "notes": ["A carrier's mass is the harmonic mean over directions.", "The distance to the next band is the least at one k-point, among the states within 0.1 eV of the edge.", "Spin–orbit coupling on its heavy atoms can change the masses markedly.", "Spin–orbit coupling splits a degenerate valence top, and can make the holes' density-of-states mass lighter.", "The moments are held in their order, which a real crystal may have lost at 300 K. Another order, even of nearly the same energy, can halve or double a heavy mass.", "Values are capped at 50 mₑ. A heavier mass is only rough, and the interpolation's noise can make it far too light.", "These masses can depend strongly on the U, and with the same U two codes differed by a quarter in one of our tests. Real carriers in such a crystal may hop as small polarons, which are left out.", "The remaining notes are on the crystal's structure and ground state.", "The magnetic orders were compared without spin–orbit coupling, which is strong on W, and can change which is lowest.", "r²SCAN+U+rVV10 can choose the wrong magnetic order, or give one to a crystal that really has none."], "caution": "The crystal's structure or ground state is in some doubt; see the notes after the results.", "values": {"electron_mass_mₑ": 1.7, "electron_masses_by_direction_mₑ": {"in the ab plane": 1.1, "along c": "over 50"}, "electron_density_of_states_mass_mₑ": 2.4, "effective_density_of_conduction_states_at_300_K_per_cm3": 9.5e+19, "distance_to_the_next_conduction_band_of_its_spin_eV": 1.04, "hole_mass_mₑ": 2.0, "hole_masses_by_direction_mₑ": {"in the ab plane": 3.2, "along c": 1.1}, "hole_density_of_states_mass_mₑ": 5.3, "effective_density_of_valence_states_at_300_K_per_cm3": 3.1e+20, "distance_to_the_next_valence_band_of_its_spin_eV": 0.0}, "structure": {"cell": {"a": 7.48, "c": 11.292}, "sites": [["Rb", "4d", 0, 0.5, 0.25], ["W", "2a", 0, 0, 0], ["I", "4e", 0, 0, 0.2478], ["Br", "8h", 0.2402, 0.2402, 0]], "relaxed_in": "r²SCAN+U+rVV10 (U = 3 eV on W)", "starting_structure": "a calculated one, made by putting other elements into a structure from the Materials Project or the Crystallography Open Database and relaxing it with the learned potential PET-OMat"}, "ground_state": {"method": "r²SCAN+U+rVV10", "program": "dft", "energy_above_hull_meV_per_atom": 7, "magnetic_order": "antiferromagnetic"}, "notes_on_the_results": {"notes": ["Electrons: 1.10 mₑ in the ab plane and 14000 along c, with a harmonic mean of 1.65. Their density-of-states mass, with all bands and valleys, is 2.43 mₑ. At the edge's own wavevector, the next band of its spin lies 1.05 eV higher. Among the states within 0.1 eV of the edge, that vertical distance falls to about 1.04 eV.", "Two bands of one spin meet at the valence top, to within 5 meV.", "The magnetic cell is twice as large as the crystal's primitive cell. That folds the bands, so the next band can be the same one, brought from another wavevector.", "The remaining notes are on the crystal's structure and ground state.", "The crystal's relaxation began in space group Fmmm with 9 atoms in the primitive cell, and ended within 0.03 Å of the higher symmetry of space group I4/mmm.", "The gap in r²SCAN+U+rVV10 may be too narrow, but a U on Mo or W can also open a gap in a crystal that is really a metal."]}, "run_times": {"this_property": ["r²SCAN+U+rVV10 single point with band energies, 6 runs (18 atoms, 64 k-points, spin-polarised): from 16 s (bands at 18 k-points) to 2.1 min (bands at 320 k-points) on 16 vCPUs (Intel Xeon), summing to 7.2 min.", "BoltzTraP2, band interpolation and Boltzmann transport (18 atoms, 18 bands, 441 irreducible k-points): 9 s on 4 vCPUs (AMD EPYC).", "Together these used 1.9 vCPU-hours."]}}